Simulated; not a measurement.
{"formula": "CsFe2As2", "space_group": "I4/mmm", "property": "magnetocrystalline anisotropy and orbital moments", "method": {"name": "r²SCAN with spin–orbit coupling, by second variation with a local stand-in for r²SCAN's exchange–correlation kernel in the spins' response", "program": "dft", "known_error": "On insulators with first-row d³ or high-spin d⁵ ions in our tests, it missed the measured anisotropy by up to 0.35 meV per magnetic atom."}, "notes": ["The finest k-mesh has 288 points, with 259 empty bands and a smearing of 0.05 eV.", "The remaining notes are on the crystal's structure and ground state.", "In square sheets of Fe in tetrahedra, r²SCAN gives moments that are too large, and often a gap. Real crystals with such sheets are mostly metals, with smaller moments or, as in FeSe and LiFeAs, no magnetic order.", "r²SCAN can choose the wrong magnetic order, or give one to a crystal that really has none."], "caution": "Some of these results are doubtful; see the notes after them.", "values": {"anisotropy_constant_MJ_per_m3": null}, "structure": {"cell": {"a": 3.986, "c": 15.307}, "sites": [["Cs", "2a", 0, 0, 0], ["Fe", "4d", 0, 0.5, 0.25], ["As", "4e", 0, 0, 0.341]], "relaxed_in": "r²SCAN", "starting_structure": "a calculated one from the Materials Project"}, "ground_state": {"method": "r²SCAN", "program": "dft", "energy_above_hull_meV_per_atom": 0, "magnetic_order": "antiferromagnetic"}, "notes_on_the_results": {"notes": ["None of the figures below is given as a value, since r²SCAN gives its sheets of Fe a gap and moments that are probably false, and with those it orders FeTe at ten times its measured temperature.", "Spin–orbit coupling is added to the collinear state by second variation. In r²SCAN the spin moments within atomic spheres are Fe ±2.97 μB. Without spin–orbit coupling, and on a rough k-mesh, the gap is about 0.3 eV.", "The easiest direction comes out as c. Spins along [110] cost 0.113 meV per magnetic atom more, and along [1 −1 0], the hardest, 0.168. The barrier between the first two is K = 0.298 MJ/m³. In our tests on insulators semilocal functionals have missed by as much as this K, so which direction is easiest is in some doubt. The order has less symmetry than the crystal, and this is for the domain whose spins are reversed by the shortest step along [1 −1 0] and kept by that along [110].", "In meV per magnetic atom, the energy along [110] less that along c is made of +0.044 from spin–orbit coupling in second variation and +0.069 from the dipolar fields of every atom's moment, an anion's too (without a sample's shape). Half the change in each element's spin–orbit energy is Cs +0.001, Fe −0.003, As +0.049. That splits what two elements cause together equally between them, and would add up to the first part if second order were exact.", "Orbital moments within atomic spheres, in second variation, with the spins along c and then along [110], and positive where parallel to the atom's spin: Fe 0.056 and 0.059 μB.", "In the calculated order, spins are opposed in 3/4 of the Fe–Fe pairs at 2.82 Å and in half at 3.99 Å. The real crystal's pattern can be another.", "The remaining notes are on the crystal's structure and ground state.", "In its magnetic order, a distortion strains the crystal by up to 1.6% and shifts atoms by up to 0.06 Å, which is averaged out in the structure that is given."]}, "run_times": {"this_property": ["r²SCAN single point with force-theorem magnetic anisotropy, 2 runs (20 atoms, 36 k-points, spin-polarised): 97 s and 5.8 min (288-point k-mesh for the non-self-consistent bands) on 16 vCPUs (AMD EPYC).", "pymatgen, Ewald sums of magnetic dipoles: 1 s on 4 vCPUs (AMD EPYC).", "Together these used 2.0 vCPU-hours."]}}